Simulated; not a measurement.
{"formula": "Fe2Mo3O8", "space_group": "P6_3mc", "property": "relaxed structure and ground state", "method": {"name": "B3LYP", "program": "dft", "in_general": "The crystal is relaxed with density functional theory in a plane-wave PAW code, using B3LYP, a hybrid functional that was fitted to molecules, with a fifth of exact exchange, with spin. DFT starts from a learned potential's guess (PET-MAD or PET-OMat) where that lies near the starting structure, and from the starting structure too where the guess goes far. A few collinear magnetic orders are tried wherever a moment survives, and the relaxation keeps the starting symmetry unless such an order lowers it. All this is at 0 K, for perfectly ordered crystals, without zero-point energy, spin–orbit coupling, a Hubbard U or long-range dispersion forces. Here r²SCAN relaxes each crystal first and searches its magnetic orders. B3LYP then relaxes it again on a coarser k-mesh, and its energy is corrected to the usual mesh by the change that r²SCAN shows between the two. In HSE06, where we tested it, that leaves an error of about 2 meV per atom in an insulator, and up to 20 in a metal. Where both functionals give a crystal no moments and a gap of over 0.15 eV, and r²SCAN shows that the coarser mesh displaces its structure, that is corrected in the same way."}, "caution": "Some of these results are doubtful; see the notes after them.", "structure": {"cell": {"a": 5.811, "c": 10.196}, "sites": [["Fe", "2b", "1/3", "2/3", 0], ["Fe", "2b", "1/3", "2/3", 0.439], ["Mo", "6c", 0.1451, 0.8549, 0.7024], ["O", "2a", 0, 0, 0.0643], ["O", "2b", "1/3", "2/3", 0.8056], ["O", "6c", 0.166, 0.834, 0.3157], ["O", "6c", 0.4879, 0.5121, 0.5906]], "relaxed_in": "B3LYP", "starting_structure": "a measured one from the Crystallography Open Database", "before_relaxation": {"space_group": "P6_3mc", "cell": {"a": 5.781, "c": 10.06}, "sites": [["Fe", "2b", "1/3", "2/3", 0], ["Fe", "2b", "1/3", "2/3", 0.4384], ["Mo", "6c", 0.146, 0.854, 0.7004], ["O", "2a", 0, 0, 0.0581], ["O", "2b", "1/3", "2/3", 0.8018], ["O", "6c", 0.1665, 0.8335, 0.3152], ["O", "6c", 0.4872, 0.5128, 0.5859]]}}, "values": {"volume_Å3_per_atom": 11.47, "density_g_per_cm3": 5.88, "formation_energy_eV_per_atom": -1.988, "band_gap_eV": 2.3, "least_direct_gap_eV": 2.33, "magnetic_order": "antiferromagnetic", "net_spin_moment_μB_per_formula_unit": 0.0, "largest_atomic_spin_moment_μB": 3.44}, "measured": ["Measured at an unlisted temperature: a = 5.781 Å and c = 10.060 Å (Kanazawa and Sasaki, Acta Crystallographica C, 1986; COD 9007714). The relaxed volume is 2.4% larger. In the measured cell, the relaxed fractional coordinates put every atom within 0.04 Å of its measured place."], "notes_on_the_results": {"notes": ["Relaxed Fe₂Mo₃O₈: space group P6_3mc, 26 atoms in the primitive cell, 11.47 Å³ per atom, 5.88 g/cm³", "Neighbours: Fe1 has 4 O (1 at 1.98 and 3 at 2.02 Å) [FeO₄ tetrahedron, angles 101 to 117°]. Fe2 has 6 O (3 at 2.10 and 3 at 2.19 Å) [FeO₆ octahedron, angles 76 to 98°]. Mo has 6 O at 1.95 to 2.17 Å and 2 Mo at 2.53 Å [MoO₆ octahedron, uneven bonds, angles 78 to 100°]. O1 has 3 Mo at 2.03 Å. O2 has 1 Fe at 1.98 Å and 3 Mo at 2.17 Å. O3 has 2 Mo at 1.95 Å and 1 Fe at 2.10 Å. O4 has 2 Fe at 2.02 and 2.19 Å and 2 Mo at 2.09 Å. The shortest Fe–Mo distance is 3.29 Å and Fe–Fe 3.41 Å.", "DFT ends in this structure both from the starting structure and from a learned potential's guess. Those two relaxations were in r²SCAN, from whose result B3LYP went on.", "Formation energy: −1.988 eV per atom, from ferromagnetic bcc Fe (space group Im-3m), bcc Mo (space group Im-3m) and O₂ molecules.", "Magnetism: antiferromagnetic, with no net moment. Spins are opposed in all of the Fe1–Fe2 pairs at 3.41 Å and in none at 4.48 Å. The spins form alternating (100) layers, 1.7 to 3.4 Å apart. The moments within atomic spheres, whose radii are about 0.4 of each atom's shortest bond and so grow with it, are Fe1 ±3.30, Fe2 ±3.44, O2 ±0.04 μB. r²SCAN searched the magnetic orders from 21 collinear starts, and its best with opposed spins was then relaxed in B3LYP, as were parallel spins. In B3LYP it lies 10.8 meV per Fe below them.", "This order shifts atoms by up to 0.05 Å, which is averaged out in the structure above. Before that averaging, Fe2 has 6 O at 2.08 to 2.22 Å; Fe1 has 4 O (1 at 1.98, 2 at 2.01 and 1 at 2.05 Å).", "r²SCAN had relaxed the crystal to 11.01 Å³ per atom.", "The first relaxation, in r²SCAN, ended with no gap, so B3LYP was also started from the starting structure. That start ended within 4 meV per atom of the first, which is too near to rank them on these k-meshes. The first one's result is given.", "Band gap (B3LYP): 2.30 eV, indirect, from a point near k = (0.17, 0.17, 0) to L. The least direct gap is 2.33 eV, at Γ. On this structure r²SCAN's gap is 0.33 eV, and its least direct gap is 0.36 eV. Here k is in the reciprocal axes of the conventional cell."]}, "run_times": {"this_calculation": ["r²SCAN single point, 22 runs (26 atoms, spin-polarised): from 43 s to 5.4 min (both of those: 75 k-points, light settings) on 4 vCPUs, summing to 33 min.", "r²SCAN single point, 6 runs (spin-polarised): from 70 s (26 atoms, 384 k-points) to 7.8 min (26 atoms, 405 k-points) on 16 vCPUs, summing to 17 min.", "r²SCAN relaxation, 4 runs (26 atoms, spin-polarised): from 1.7 min (196 k-points, 5 steps) to 7.7 min (144 k-points, 9 steps) on 16 vCPUs (AMD EPYC), summing to 16 min.", "r²SCAN relaxation, with its SCF unconverged (26 atoms, 75 k-points, spin-polarised, 1 step): 2.0 min on 16 vCPUs (AMD EPYC).", "r²SCAN single point, 10 runs (26 atoms, light settings): from 13 s (75 k-points) to 61 s (48 k-points, spin-polarised) on 4 vCPUs, summing to 5.5 min.", "r²SCAN single point, 47 runs (spin-polarised): from 10 s (26 atoms, 108 k-points, light settings) to 3.3 min (52 atoms, 160 k-points) on 16 vCPUs, summing to 48 min.", "r²SCAN relaxation, 20 runs (spin-polarised): from 32 s (52 atoms, 45 k-points, 2 steps) to 5.3 min (52 atoms, 45 k-points, 12 steps) on 16 vCPUs, summing to 34 min.", "r²SCAN+U single point (26 atoms, 48 k-points, spin-polarised): 5.5 min on 4 vCPUs (AMD EPYC).", "r²SCAN+U single point, 4 runs (26 atoms, 48 k-points, spin-polarised): 3.6 to 7.5 min each on 16 vCPUs (AMD EPYC), summing to 22 min.", "r²SCAN+U search for the lowest filling of the orbitals, 2 runs (26 atoms, 18 k-points, spin-polarised, light settings): 81 s to 17 min each on 4 vCPUs (AMD EPYC).", "r²SCAN+U single point, 10 runs (26 atoms): from 11 s (32 k-points, light settings) to 74 s (48 k-points, spin-polarised) on 4 vCPUs (AMD EPYC), summing to 7.8 min.", "r²SCAN+U single point, 8 runs (spin-polarised): from 12 s (26 atoms, 32 k-points, light settings) to 3.0 min (26 atoms, 196 k-points) on 16 vCPUs, summing to 9.3 min.", "r²SCAN+U single point, with its SCF unconverged, 2 runs (26 atoms, 48 k-points, spin-polarised): 6.8 to 11 min each on 4 vCPUs.", "B3LYP single point, 3 runs (spin-polarised): from 2.3 min (26 atoms, 75 k-points) to 6.5 min (52 atoms, 12 k-points) on 32 vCPUs, summing to 13 min.", "B3LYP single point (26 atoms, 24 k-points, spin-polarised): 76 s on 16 vCPUs (AMD EPYC).", "PBEsol+U single point, 9 runs (spin-polarised): from 12 s (26 atoms, 12 k-points) to 74 s (26 atoms, 18 k-points) on 4 vCPUs (AMD EPYC), summing to 4.6 min.", "PBEsol+U search for the lowest filling of the orbitals, 3 runs (26 atoms, spin-polarised, light settings): from 2.2 min (12 k-points) to 10 min (18 k-points) on 4 vCPUs (AMD EPYC), summing to 19 min.", "PBEsol+U search for the lowest filling of the orbitals (52 atoms, 4 k-points, spin-polarised, light settings): 19 min on 16 vCPUs (Intel Xeon).", "B3LYP single point, 5 runs (spin-polarised): from 5.1 min (26 atoms, 48 k-points) to 57 min (52 atoms, 12 k-points) on 32 vCPUs, summing to 1.9 h.", "B3LYP relaxation, 3 runs (spin-polarised): from 6.6 min (26 atoms, 75 k-points, 9 steps) to 20 min (52 atoms, 12 k-points, 8 steps) on 32 vCPUs (AMD EPYC), summing to 35 min.", "PBEsol+U single point (26 atoms, 18 k-points, spin-polarised): 32 s on 4 vCPUs (AMD EPYC).", "B3LYP relaxation (26 atoms, 48 k-points, spin-polarised, 9 steps): 6.2 h on 32 vCPUs (Intel Xeon).", "r²SCAN single point with band energies, 2 runs (26 atoms, 375 k-points, spin-polarised): 2.9 min (bands at 27 k-points) and 4.2 min (bands at 115 k-points) on 16 vCPUs (Intel Xeon).", "B3LYP single point with band energies (26 atoms, 24 k-points, bands at 3 k-points, spin-polarised): 3.5 min on 16 vCPUs (Intel Xeon).", "Together these used 342 vCPU-hours."]}}